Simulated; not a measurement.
{"formula": "Sr2ScNpS6", "space_group": "P2_1/c", "property": "relaxed structure and formation energy", "method": {"name": "r²SCAN", "program": "dft", "known_error": "On compounds of Pa to Cm in our tests, with or without rVV10, it missed over 50 measured formation enthalpies by 0.07 to 0.08 eV per atom and 147 volumes by 2.2% on average."}, "notes": ["A learned potential took the relaxation's first steps, and DFT finished it. No distortion of lower symmetry was looked for, except any that an order of spins or orbitals brings, so the crystal may be unstable against one.", "The values with spin–orbit coupling rest on a further run, with no atom moved and the spins started along c. All the others leave it out. With Pa to Cm we haven't tested the coupling's effect on the formation energy against measurement, and it can differ much between functionals and between programs.", "The hull is built from a list of measured and predicted phases of these elements, in the same method. Most of those were relaxed by a learned potential and then loosely by DFT, which in a few left the potential's cell as it was.", "In our tests the cohesive energies of 22 transition metals missed by 0.4 eV per atom on average, and a compound carries its elements' errors in proportion.", "In our tests the cohesive energies of Th to Cm missed by up to 1 eV per atom.", "A label such as S1 counts that element's sites, in the structure's order.", "Our list of phases has no other structure of this formula, so none was compared.", "A partly filled 5f shell has several states in r²SCAN, and a calculation can end in one that is up to 0.1 eV per atom above the lowest, with another gap and another ranking of the magnetic orders.", "The moments on neptunium are the spins alone, without the orbital moment, which opposes the spin and is usually as large or larger. The real moments on neptunium, and their order, may be quite different, or they may vanish.", "Neptunium has no stable isotope, so this crystal is radioactive.", "With spin–orbit coupling a gap in r²SCAN is usually too narrow, so it needn't be nearer the real one than the gap without.", "r²SCAN can choose the wrong magnetic order, or give one to a crystal that really has none."], "caution": "Some of these results are doubtful; see the notes after them.", "structure": {"cell": {"a": 6.801, "b": 7.277, "c": 11.96, "beta": 124.2}, "sites": [["Sr", "4e", 0.2228, 0.0792, 0.7487], ["Sc", "2a", 0, 0, 0], ["Np", "2d", 0.5, 0, 0.5], ["S", "4e", 0.1393, 0.1974, 0.4478], ["S", "4e", 0.2549, 0.6948, 0.4484], ["S", "4e", 0.3497, 0.0258, 0.2481]], "relaxed_in": "r²SCAN", "before_relaxation": {"source": "a calculated one from the Alexandria database", "space_group": "P2_1/c", "cell": {"a": 6.844, "b": 7.257, "c": 12.012, "beta": 124.31}, "sites": [["Sr", "4e", 0.2241, 0.0768, 0.7482], ["Sc", "2a", 0, 0, 0], ["Np", "2d", 0.5, 0, 0.5], ["S", "4e", 0.1426, 0.1986, 0.4488], ["S", "4e", 0.2538, 0.6973, 0.4486], ["S", "4e", 0.3471, 0.0241, 0.2483]]}}, "values": {"formation_energy_eV_per_atom": -2.057, "energy_above_hull_meV_per_atom": 68, "cohesive_energy_eV_per_atom": 5.03, "band_gap_eV": 0.65, "gap_is_direct": false, "least_direct_gap_eV": 0.7, "density_g_per_cm3": 4.41, "volume_Å3_per_atom": 24.48, "magnetic_order": "antiferromagnetic", "kind_of_order_is_decided_in_this_method": true, "net_moment_μB_per_formula_unit": 0.0, "formation_energy_with_spin_orbit_eV_per_atom": -2.069, "band_gap_with_spin_orbit_eV": 0.51, "dimensions_of_bonding": 3, "is_polar": false, "nearest_neighbours_Å": {"Sc–S": 2.56, "Np–S": 2.59, "Sr–S": 2.99}, "neighbours": {"Sr": "8 S at 2.99 to 3.46 Å [1 more S at 3.99 Å]", "Sc": "6 S (2 at 2.56, 2 at 2.57 and 2 at 2.61 Å) [ScS₆ octahedron]", "Np": "6 S (2 at 2.59, 2 at 2.60 and 2 at 2.63 Å) [NpS₆ octahedron]", "S1": "1 Np at 2.60 Å, 1 Sc at 2.61 Å and 3 Sr (1 at 3.02, 1 at 3.19 and 1 at 3.42 Å)", "S2": "1 Sc at 2.57 Å, 1 Np at 2.63 Å and 3 Sr (1 at 3.02, 1 at 3.19 and 1 at 3.46 Å)", "S3": "1 Sc at 2.56 Å, 1 Np at 2.59 Å and 2 Sr at 2.99 and 3.00 Å"}, "shortest_distances_of_other_pairs_Å": {"Sr–Sc": 3.93, "Sr–Np": 3.95}, "lowest_mixture_of_other_formulas": [{"formula": "SrSc2S4", "space_group": "Pnma", "share_of_atoms": 0.35, "formation_energy_eV_per_atom": -2.312, "structure_is_from": "the Materials Project"}, {"formula": "SrS", "space_group": "Fm-3m", "share_of_atoms": 0.25, "formation_energy_eV_per_atom": -2.464, "structure_is_from": "the Materials Project"}, {"formula": "NpS3", "space_group": "P2_1/m", "share_of_atoms": 0.2, "formation_energy_eV_per_atom": -1.451, "structure_is_by_analogy": true}, {"formula": "SrNp2S5", "space_group": "P2_1/c", "share_of_atoms": 0.2, "formation_energy_eV_per_atom": -2.049, "structure_is_by_analogy": true}], "energy_above_that_mixture_meV_per_atom": 68}, "notes_on_the_results": {"notes": ["Through its 8 S, Sr shares faces with 1 Sc and 1 Np, edges with 4 Sr, 2 Sc and 2 Np, and corners with 6 Sr, 1 Sc and 1 Np. Through its 6 S, Sc shares faces with 2 Sr, edges with 4 Sr, and corners with 2 Sr and 6 Np. Through its 6 S, Np shares faces with 2 Sr, edges with 4 Sr, and corners with 2 Sr and 6 Sc.", "The formation energy is relative to fcc Sr (ferromagnetic in r²SCAN, unlike the real metal; the moments lower that metal by about 8 meV per Sr atom), hcp Sc (ferromagnetic in r²SCAN, unlike the real metal; the moments lower that metal by about 40 meV per Sc atom), α-Np and orthorhombic S₈.", "Its gap is called direct or indirect in the zone of the magnetic cell, which is twice as large as the crystal's primitive cell and folds its bands. r²SCAN puts the filled 5f levels of neptunium too high and the empty ones too low, so the real gap may be much wider than r²SCAN's.", "Its band edges weren't searched for again with spin–orbit coupling, so its gap with that may be too wide."]}, "run_times": {"relaxation_and_ground_state": ["The learned potential PET-OMat, first guess at the structure, which DFT may not use (20 atoms): 6 s on 4 vCPUs (AMD EPYC).", "r²SCAN single point, 2 runs (20 atoms): 26 s (36 k-points, light settings) and 2.1 min (24 k-points, spin-polarised) on 4 vCPUs (Intel Xeon).", "r²SCAN single point, 16 runs (spin-polarised): from 47 s (20 atoms, 36 k-points, light settings) to 12 min (40 atoms, 48 k-points) on 16 vCPUs, summing to 52 min.", "r²SCAN relaxation, 5 runs (spin-polarised): from 3.1 min (20 atoms, 36 k-points, 6 steps) to 31 min (40 atoms, 48 k-points, 6 steps) on 16 vCPUs (Intel Xeon), summing to 70 min.", "r²SCAN single point with band energies, 2 runs (40 atoms, 48 k-points, bands at 68 k-points, spin-polarised): 25 to 31 min each on 32 vCPUs (Intel Xeon).", "r²SCAN single point with band energies, 3 runs (40 atoms, spin-polarised): from 5.1 min (16 k-points, bands at 12 k-points) to 12 min (48 k-points, bands at 68 k-points) on 16 vCPUs (Intel Xeon), summing to 29 min.", "r²SCAN+SOC single point with band energies (40 atoms, 16 k-points, bands at 12 k-points): 74 min on 16 vCPUs (Intel Xeon).", "Together these used 90 vCPU-hours."]}}